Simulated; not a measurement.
{"formula": "NiRuTeO6", "space_group": "P-31c", "property": "magnetic ordering temperature, exchange couplings and magnons", "method": {"name": "r²SCAN linear response, with a classical Monte Carlo", "program": "The DFT code and UppASD 6.0.2"}, "notes": ["The spins are turned slightly, with all the electrons free to relax, and the energy is mapped on E = −Σ J e·e over pairs of unit vectors, so a positive J favours parallel spins.", "The response leaves out the U with which the crystal was relaxed.", "The Curie–Weiss temperature is much rougher than an ordering temperature, and can have the wrong sign where couplings compete.", "A coupling's neighbours are the number of such pairs that an atom of its first site has, on average.", "The values leave out spin–orbit coupling.", "The remaining notes are on the crystal's structure and ground state.", "The magnetic orders were compared without spin–orbit coupling, which is strong on Ru, and can change which is lowest.", "r²SCAN+U can choose the wrong magnetic order, or give one to a crystal that really has none."], "caution": "Some of these results are doubtful; see the notes after them.", "values": {"curie_temperature_K": 292, "mean_field_temperature_K": 452, "curie_weiss_temperature_K": 68, "model_keeps_the_order": true, "magnon_bandwidth_meV": 212, "mean_spins_with_what_they_induce_μB": {"Ni": 1.9, "Ru": 1.9}, "chief_couplings": [{"pair": "Ni–Ru", "distance_Å": 3.67, "neighbours": 6, "spins": "opposed", "J_meV": -5.3}, {"pair": "Ni–Ru", "distance_Å": 6.3, "neighbours": 6, "spins": "opposed", "J_meV": -0.6}, {"pair": "Ni–Ni", "distance_Å": 5.11, "neighbours": 6, "spins": "parallel", "J_meV": -0.25}, {"pair": "Ni–Ni", "distance_Å": 6.73, "neighbours": 6, "spins": "parallel", "J_meV": -0.8}, {"pair": "Ni–Ni", "distance_Å": 6.73, "neighbours": 6, "spins": "parallel", "J_meV": 0.3}, {"pair": "Ru–Ru", "distance_Å": 5.11, "neighbours": 6, "spins": "parallel", "J_meV": 19.1}, {"pair": "Ru–Ru", "distance_Å": 8.86, "neighbours": 6, "spins": "parallel", "J_meV": -0.8}]}, "structure": {"cell": {"a": 5.115, "c": 8.743}, "sites": [["Ni", "2b", 0, 0, 0], ["Ru", "2c", "1/3", "2/3", 0.25], ["Te", "2d", "2/3", "1/3", 0.25], ["O", "12i", 0.0032, 0.3498, 0.6309]], "relaxed_in": "r²SCAN+U (U = 2.4 eV on Ni)", "starting_structure": "a calculated one from the Alexandria database"}, "ground_state": {"method": "r²SCAN+U", "program": "dft", "energy_above_hull_meV_per_atom": 73, "magnetic_order": "ferrimagnetic"}, "notes_on_the_results": {"notes": ["An oxide or a halide without a gap is often a false metal, whose couplings can be far from the real crystal's.", "In this calculation it is a metal.", "All of one atom's couplings add up to: Ni +29.3, Ru +141 meV. In such a sum each counts as positive where it favours this order. The model fades them out between 12 and 24 Å, and each sum is of the faded ones, though the chief couplings are given whole. In the model, parallel spins lie 34 meV per spin above this order, with the structure held.", "In the model this order is stable against every small turn, so no spiral, canting or other order lies lower.", "The magnons are from linear spin-wave theory without anisotropy, and long waves travel at 25 km/s in the fastest direction and 11 in the slowest. The higher magnons would be broadened by the electrons' spin flips.", "The response is on a k-mesh of 600 points, with a smearing of 0.1 eV.", "A metal's distant couplings converge slowly. In our test on 142 metals of up to 16 atoms, by the force theorem, a k-mesh 1.5 times as fine, with the couplings faded out by 36 Å, changed the mean-field temperature by a median 1%. It changed those stiffnesses and magnon speeds that we would give as values by a median 3%, and one in ten by over 14%, and it reversed the order's stability against small turns in 9 of the metals.", "The remaining notes are on the crystal's structure and ground state.", "The Ru ions lie on a symmetry axis and, by a rough count from the net moment, may have their d level partly filled, and no run started from a Jahn–Teller distortion that alternates from ion to ion. So r²SCAN+U could have missed a gap that needs such a distortion, or an order of the orbitals or charges.", "The crystal comes out as a metal with its U, which suits insulators: a U favours moments, and an order of charges or orbitals that would open a gap can be missed."]}, "run_times": {"this_property": ["r²SCAN single point (18 atoms, 75 k-points, spin-polarised, light settings): 22 s on 4 vCPUs (AMD EPYC).", "r²SCAN single point with exchange couplings (18 atoms, 600 k-points, spin-polarised): 3.8 min on 16 vCPUs (Intel Xeon).", "UppASD, classical Heisenberg Monte Carlo temperature scan with the model's ground state and spin waves (4 spins and 2,384 couplings per cell, supercells of some thousands of spins): 5.7 min on 2 vCPUs (AMD EPYC).", "Together these used 74 vCPU-minutes."]}}